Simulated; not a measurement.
{"formula": "BaBiAuSe3", "space_group": "P2_1/m", "property": "refractive index and optical absorption", "method": {"name": "r²SCAN with spin–orbit coupling, by independent particles, with the shift that would give HSE06's gap without the coupling, and without excitons, local fields or phonons", "program": "dft", "known_error": "In our tests it missed 15 measured gaps of compounds of Tl, Pb or Bi by 0.4 eV on average, mostly too low, and eight refractive indices were 4% too high."}, "notes": ["Each transition is smeared by 0.1 eV, which limits how well an onset is placed.", "The remaining notes are on the crystal's structure and ground state.", "The ground state's two gaps alone don't show whether spin–orbit coupling has inverted the bands.", "Without spin–orbit coupling, the gap in r²SCAN+rVV10 of a compound of Pb, Bi or Po can be far wider than the real one, as it is in PbTe and Bi₂Te₃.", "With spin–orbit coupling a gap in r²SCAN+rVV10 is usually too narrow, unless the bands are inverted, so it needn't be nearer the real one than the gap without."], "caution": "Some of these results are doubtful; see the notes after them.", "structure": {"cell": {"a": 8.677, "b": 4.278, "c": 9.463, "beta": 104.02}, "sites": [["Ba", "2e", 0.191, 0.25, 0.2516], ["Bi", "2e", 0.6733, 0.25, 0.154], ["Au", "2e", 0.0869, 0.25, 0.5813], ["Se", "2e", 0.1016, 0.25, 0.8752], ["Se", "2e", 0.5596, 0.25, 0.8402], ["Se", "2e", 0.745, 0.25, 0.4759]], "relaxed_in": "r²SCAN+rVV10", "starting_structure": "a calculated one from the Alexandria database"}, "values": {"refractive_index_at_long_wavelengths": 3.19, "electronic_permittivity": 10.2, "refractive_index_at_589_nm": 3.78, "refractive_index_at_589_nm_by_polarisation": {"nearly perpendicular to the bc plane": 3.73, "at 3° from c": 3.76, "along b": 3.84}, "birefringence_at_long_wavelengths": 0.189, "birefringence_at_589_nm": 0.108, "abbe_number": null, "onset_of_direct_absorption_at_1_per_μm_eV": 1.33, "onset_above_band_gap_eV": 0.61, "onset_of_direct_absorption_at_10_per_μm_eV": 2.15, "direct_absorption_at_589_nm_per_μm": 9.0, "efficiency_of_an_ideal_solar_cell_0.5_μm_thick_by_direct_absorption_percent": 16.7}, "ground_state": {"method": "r²SCAN+rVV10", "program": "dft", "energy_above_hull_meV_per_atom": 78, "magnetic_order": "none"}, "notes_on_the_results": {"notes": ["Every transition is moved up by 0.53 eV, which without the coupling would make the least direct gap 1.30 eV, as in HSE06. The coupling narrows r²SCAN's least direct gap by 0.45 eV, to 0.32 eV, which the shift makes 0.85 eV. It narrows r²SCAN's band gap by 0.51 eV, and the same change turns the 1.23 eV in HSE06 into 0.72 eV.", "Direct absorption that is under 1 per μm, but can still matter in a thick piece, begins at the least direct gap of 0.85 eV.", "Some polarisation reaches 1 per μm at 0.86 eV, and at 1.43 eV all of them do, a spread of 0.57 eV. The first polarisation lies along b and the last at 7° from a, 90° apart. In between, the strongest absorption falls back to 1.2 per μm, at 1.06 eV.", "Up to 8 eV, the mean ε₂, smoothed by 0.1 eV, has a peak of 13 at 4.4 eV.", "Light of 589 nm lies above the direct gap, so the index there is the real part of a complex one, which we haven't tested and which can change fast with the wavelength. The mean index rises by 0.1917 from 656 to 486 nm, for an Abbe number of 14.5, which doesn't count, since the crystal absorbs at or near those wavelengths.", "Sunlight (AM1.5G) offers 59.8 mA/cm² above the band gap of 0.72 eV, of which a film 500 nm thick on a mirror, with no reflection at its front, absorbs 42.2 by direct transitions. With only the radiative loss of a perfect absorber with that gap, a film's efficiency would be 16.7%. That is as uncertain as the absorption near the edge.", "Without the coupling, by the same functional and shift, absorption would reach 1 per μm at 1.46 eV, which is 0.23 eV above its band gap of 1.23 eV; the spread between polarisations would be 0.69 eV; at 589 nm the absorption would be 4.8 per μm and the index 3.50; a film's efficiency would be 24.5%.", "The shift exceeds the unshifted direct gap with the coupling, so the strength of the absorption near the edge is uncertain.", "HSE06's own gap with the coupling is 0.59 eV, where this spectrum takes 0.72.", "The remaining notes are on the crystal's structure and ground state.", "Started from a learned potential's guess instead, DFT relaxes the crystal into another form, with space group P2_1/m and 27.75 Å³ per atom, which is 11 meV per atom lower, and which the energy above the hull doesn't count."]}, "run_times": {"this_property": ["r²SCAN single point, 2 runs (12 atoms): 8 s (30 k-points) and 19 s (120 k-points) on 4 vCPUs (AMD EPYC).", "r²SCAN single point with band energies (12 atoms, 72 k-points, bands at 135 k-points): 12 s on 16 vCPUs (AMD EPYC).", "r²SCAN single point with band energies (12 atoms, 72 k-points, bands at 20 k-points): 22 s on 4 vCPUs (AMD EPYC).", "HSE06 single point with band energies (12 atoms, 48 k-points, bands at 4 k-points): 36 s on 16 vCPUs (AMD EPYC).", "r²SCAN+SOC single point with band energies (12 atoms, 48 k-points, with a search for the band edges over many further k-points): 22 s on 16 vCPUs (AMD EPYC).", "r²SCAN+SOC ground state and band symmetries (12 atoms, 96 k-points): 3.0 min on 16 vCPUs (AMD EPYC).", "r²SCAN+SOC single point with independent-particle optics (12 atoms, 80 k-points, 640-point k-mesh for the optics, 326 bands): 10 min on 16 vCPUs (AMD EPYC).", "r²SCAN single point with independent-particle optics (12 atoms, 80 k-points, 640-point k-mesh for the optics, 163 bands): 58 s on 16 vCPUs (AMD EPYC).", "r²SCAN single point with independent-particle optics (12 atoms, 100 k-points, 50-point k-mesh for the optics, 163 bands, k·p interpolation between the k-points): 2.0 min on 4 vCPUs (AMD EPYC).", "Together these used 4.3 vCPU-hours."]}}